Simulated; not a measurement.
{"formula": "Y7C2Bi3", "space_group": "Cmmm", "property": "electric field gradients and quadrupole couplings", "method": {"name": "r²SCAN+rVV10", "program": "dft", "known_error": "In our tests on 74 crystals, none a known magnet or with a U, 83 quadrupole couplings lay typically 10% from the measured ones, but small ones can be far off, and in four salts with nearly degenerate d orbitals Fe's Mössbauer splittings were mostly 1.6 to 3 times too large."}, "notes": ["The gradients are for atoms at rest. Vzz is the tensor's principal value of largest size. A coupling is the size of eQVzz/h, for the isotope's tabulated quadrupole moment Q (Stone, IAEA, INDC(NDS)-0833, 2021, and for Bi arXiv:2503.19488). A site's number counts its element's sites in the structure's order. The gradients are calculated with harder PAW data than usual, which can change the gradients at elements other than Bi by about a tenth.", "Spin–orbit coupling is left out, which can move the gradients at and beside Bi. In our tests it moved some heavy elements' by next to nothing, and Bi's in Bi₂Se₃ by over half.", "The gradients are those of the magnetic state, whose order, uneven filling of the orbitals or slight distortion can give a site a gradient or an asymmetry that the structure's symmetry forbids. Where it makes a site's atoms differ, the largest is given. An NQR line leaves out the hyperfine field of that order, which would split it.", "The remaining notes are on the crystal's structure and ground state.", "r²SCAN+rVV10 can give a metal moments that are too large, or that the real one lacks, and can choose the wrong order."], "caution": "Some of these results are doubtful; see the notes after them.", "structure": {"cell": {"a": 4.899, "b": 25.014, "c": 4.823}, "sites": [["Y", "2a", 0, 0, 0], ["Y", "4i", 0, 0.1983, 0], ["Y", "4i", 0, 0.402, 0], ["Y", "4j", 0, 0.097, 0.5], ["C", "4i", 0, 0.0986, 0], ["Bi", "2c", 0.5, 0, 0.5], ["Bi", "4j", 0, 0.3116, 0.5]], "relaxed_in": "r²SCAN+rVV10", "starting_structure": "a calculated one from the Alexandria database"}, "values": {"sites": {"Y1": {"Vzz_1e21_V_per_m2": -24.4, "asymmetry": 0.03}, "Y2": {"Vzz_1e21_V_per_m2": -9.94, "asymmetry": 0.22}, "Y3": {"Vzz_1e21_V_per_m2": -24.0, "asymmetry": 0.01}, "Y4": {"Vzz_1e21_V_per_m2": -26.5, "asymmetry": 0.01}, "C": {"Vzz_1e21_V_per_m2": -0.44, "asymmetry": 0.83}, "Bi1": {"Vzz_1e21_V_per_m2": -6.25, "asymmetry": 0.24, "Vzz_axis": "along b", "isotope": "209Bi", "quadrupole_coupling_size_MHz": 63.8, "highest_NQR_line_MHz": 10.6}, "Bi2": {"Vzz_1e21_V_per_m2": 5.32, "asymmetry": 0.38, "Vzz_axis": "along c", "isotope": "209Bi", "quadrupole_coupling_size_MHz": 54.3, "highest_NQR_line_MHz": 8.94}}}, "ground_state": {"method": "r²SCAN+rVV10", "program": "dft", "energy_above_hull_meV_per_atom": 47, "magnetic_order": "antiferromagnetic", "kind_of_order_is_decided_in_this_method": false}, "notes_on_the_results": {"notes": ["By Löwdin's projections, Bi1's p orbital along the axis of Vzz holds 1.28 electrons, and the two across it 1.26 each on average; Bi2's p orbital along the axis of Vzz holds 1.27 electrons, and the two across it 1.27 each on average. These counts move charge from anions to cations, so they compare only between sites with like neighbours, and to about 0.03 electron. In our tests an imbalance of under 0.2 electron followed the gradient poorly.", "At Y1, Y2, Y3, Y4 and C, a coarser mesh of k-points may change the gradient by up to a quarter, or by 0.04 × 10²¹ V/m² where it is small.", "Where the asymmetry is near 1, Vzz's sign and axis say little.", "The remaining notes are on the crystal's structure and ground state.", "The magnetic order is undecided, since the lowest states are too close to rank with confidence."]}, "run_times": {"this_property": ["r²SCAN+rVV10 single point with electric field gradients, 2 runs (24 atoms, spin-polarised, 800 eV cutoff): 4.9 min (180 k-points) and 17 min (320 k-points) on 16 vCPUs (AMD EPYC).", "r²SCAN+rVV10 single point (24 atoms, 140 k-points, spin-polarised): 2.3 min on 16 vCPUs (AMD EPYC).", "Together these used 6.4 vCPU-hours."]}}